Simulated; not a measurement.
{"formula": "LaAg5F8", "space_group": "I-4m2", "property": "Pockels effect", "method": {"name": "r²SCAN perturbation theory for χ⁽²⁾, the Raman tensors, the Born charges and the vibrations at Γ, in a clamped cell at 0 K and at low optical frequency", "program": "The DFT code, with our own scripts for combining those by Veithen, Gonze and Ghosez's formula", "known_error": "In our tests on three crystals whose gaps in r²SCAN are under 1.5 eV, CdSe's r was 0.9 times the measured one, GaAs's 1.4 times, and CuCl's had the wrong sign."}, "notes": ["r is in Voigt's notation, with x, y and z along a, b and c. Symmetry gives the entries that aren't listed, and all change sign in the inverted crystal.", "Each largest value is over all polarisations of the light and directions of the field. The field's sense, which isn't given, is the one that makes r positive, and its parts' signs follow that.", "A field E changes the refractive index n by −n³rE/2.", "The remaining notes are on the crystal's structure and ground state.", "r²SCAN puts Cu's and Ag's filled d levels too high, so such a compound's gap is typically 1 to 2 eV too narrow, and can close."], "structure": {"cell": {"a": 7.572, "c": 7.46}, "sites": [["Ag", "2a", 0, 0, 0], ["Ag", "8i", 0.2474, 0, 0.3272], ["La", "2c", 0, 0.5, 0.25], ["F", "8i", 0.2014, 0, 0.6492], ["F", "8i", 0.3133, 0, 0.0197]], "relaxed_in": "r²SCAN", "starting_structure": "a calculated one from the Alexandria database"}, "values": {"largest_r_pm_per_V": 0.47, "largest_n3r_pm_per_V": 2.84, "largest_n3r_over_the_permittivity_along_the_field_pm_per_V": 0.26, "of_the_largest_r": {"light_polarised": "along a", "field": "along c", "electrons_part_pm_per_V": 0.49, "ions_part_pm_per_V": -0.02, "clamped_permittivity_along_the_field": 11.0, "vibrations_that_give_most": [{"frequency_cm-1": 46, "part_pm_per_V": -1.01, "kinetic_energy": "94% on Ag"}, {"frequency_cm-1": 203, "part_pm_per_V": 0.53, "kinetic_energy": "77% on F and 16% on La"}]}, "r_pm_per_V": {"r13": 0.47, "r51": 0.28}, "electrons_parts_pm_per_V": {"r13": 0.49, "r51": 0.49}, "ions_parts_pm_per_V": {"r13": -0.02, "r51": -0.21}, "refractive_indices_for_light_polarised": {"across c": 1.817, "along c": 1.811}}, "ground_state": {"method": "r²SCAN", "program": "dft", "energy_above_hull_meV_per_atom": 41, "magnetic_order": "none"}, "notes_on_the_results": {"notes": ["The electrons' response keeps r²SCAN's own gap, which is about 1.3 eV on its k-mesh, though a mesh can miss the band edges. The cell is clamped, as above its acoustic resonances, so the part that a piezoelectric strain adds is left out.", "An assumed error of 0.06 eV/Å² in the force constants could change the largest r by about 0.11 pm/V.", "The product n³r is largest for about the same light and field as r.", "The ratio of n³r to the clamped permittivity along the field is largest for about the same light and field as r."]}, "run_times": {"this_property": ["r²SCAN DFPT Raman tensors and χ⁽²⁾ with their ground state (14 atoms, 4×4×4 k-mesh, further k-points of its own for the field's response): 2.1 min on 16 vCPUs (AMD EPYC).", "r²SCAN DFPT Γ-point phonons, permittivity and Born charges with their ground state (14 atoms, 5×5×5 k-mesh, further k-points of its own for the field's response): 5.0 min on 4 vCPUs (Intel Xeon 6975P-C).", "Together these used 54 vCPU-minutes."]}}